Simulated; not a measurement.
{"material": "amorphous Ta₇₃La₂₇ oxide", "nominal_atomic_percent": {"La": 8.36, "O": 69.04, "Ta": 22.6}, "how_its_cells_were_made": "The learned potential PET-MAD-S 1.6 cooled 6 melts of about 98 atoms (starting temperature 4300 to 4500 K) at 94 to 99 K/ps, with its pressure corrected to DFT's, to 45% of their starting temperature, and then to 300 K in a few ps. VASP, in r²SCAN+rVV10 without spin, then relaxed each glass's atoms and volume at 0 K. Springs kept the hot anions from pairing. So fast a quench leaves more disorder than a real glass has, and the composition may really crystallise or unmix.", "cell": "Number 6 of 6. One cell's values scatter about the glass's.", "atoms_in_the_cell": {"La": 8, "O": 67, "Ta": 22}, "structure": {"method": "A learned potential's quench, last relaxed in r²SCAN+rVV10 by our DFT code.", "cubic_cell_side_angstrom": 11.211, "positions_angstrom": {"La": [[10.43, 7.31, 8.77], [2.97, 3.32, 8.04], [8.22, 4.13, 4.02], [1.78, 11.11, 9.84], [10.97, 7.98, 4.78], [3.36, 6.92, 2.51], [3.99, 9.73, 5.02], [9.16, 2.0, 0.91]], "O": [[8.45, 10.97, 0.08], [9.89, 9.19, 2.09], [3.11, 5.42, 7.09], [4.85, 10.81, 7.06], [0.16, 6.28, 0.04], [9.66, 2.26, 9.5], [0.67, 9.45, 8.57], [5.05, 8.92, 0.06], [0.12, 2.16, 4.67], [6.01, 2.3, 9.86], [7.59, 7.82, 11.06], [8.94, 2.69, 5.89], [7.05, 9.22, 1.93], [3.68, 1.25, 9.04], [10.74, 10.63, 4.36], [7.1, 3.1, 1.34], [4.17, 9.37, 2.64], [3.86, 0.33, 0.8], [1.87, 7.09, 9.12], [8.68, 5.65, 5.86], [6.4, 9.93, 4.39], [4.99, 2.39, 6.89], [5.44, 7.4, 4.46], [2.06, 5.27, 1.41], [8.27, 6.74, 8.56], [10.14, 8.5, 10.89], [4.62, 4.66, 4.81], [5.63, 6.99, 1.74], [3.27, 9.49, 8.86], [10.1, 0.82, 6.98], [4.13, 3.13, 0.76], [10.77, 3.78, 0.22], [4.82, 0.79, 4.56], [10.65, 4.78, 8.5], [1.02, 2.2, 8.57], [6.61, 8.84, 7.09], [7.36, 1.03, 7.89], [6.29, 0.44, 2.17], [10.63, 0.81, 2.0], [8.08, 0.04, 5.52], [7.81, 3.78, 8.02], [2.91, 7.09, 4.73], [3.98, 8.09, 6.92], [7.73, 6.17, 3.01], [6.4, 2.6, 4.38], [0.98, 4.93, 3.94], [0.81, 10.05, 0.75], [3.4, 2.75, 3.34], [5.83, 10.57, 9.38], [1.88, 9.59, 6.0], [2.06, 7.81, 0.66], [4.0, 6.22, 11.03], [2.65, 2.88, 5.7], [0.65, 7.32, 6.81], [1.23, 3.02, 2.21], [2.1, 0.5, 2.81], [1.07, 8.77, 2.95], [9.49, 8.9, 6.7], [8.37, 8.26, 4.41], [9.92, 3.94, 2.57], [8.55, 1.4, 3.56], [5.9, 5.93, 6.84], [6.36, 5.16, 10.68], [10.89, 6.66, 2.42], [1.65, 1.76, 0.07], [1.84, 4.38, 9.92], [5.5, 7.48, 9.17]], "Ta": [[2.79, 1.89, 1.47], [4.19, 6.25, 5.9], [8.6, 9.29, 0.68], [7.92, 9.37, 5.9], [7.64, 5.53, 7.36], [8.79, 2.12, 7.75], [0.21, 8.07, 1.12], [2.17, 6.14, 10.68], [5.88, 7.03, 10.99], [1.94, 8.53, 7.53], [5.85, 3.45, 0.07], [1.55, 3.22, 4.11], [6.82, 7.7, 3.25], [5.1, 9.13, 8.37], [4.56, 2.72, 4.99], [6.74, 0.63, 3.97], [5.13, 10.23, 1.36], [5.39, 0.94, 8.32], [9.88, 1.0, 5.1], [0.06, 3.48, 9.57], [0.17, 4.86, 1.75], [0.54, 10.7, 2.56]]}}, "density": {"method": "The volume that VASP's r²SCAN+rVV10 gave after the learned potential's quench.", "known_error": "It was 4% from the measured density (root mean square) in 45 oxide glasses and dense films.", "g_per_cm3": 7.26}, "thermal_conductivity": {"method": "Calculated by the harmonic theory of Allen and Feldman, in r²SCAN+rVV10 without spin, by our plane-wave PAW DFT code. That relaxed the cell's atoms again at its volume, to 0.003 eV/Å, and found its force constants by perturbation theory, at 500 eV and Γ. They were interpolated to 4×4×4 wavevectors, with the long-ranged forces of the Born charges. A mode's diffusivity sums its couplings to the others by the heat flux, and we gave that sum's delta function a Gaussian's standard deviation of 1.1 meV, which is four spacings of the lower half of the modes. The modes have Bose–Einstein statistics, and the structure is frozen at every temperature. Anharmonicity, the long free paths of sound waves, any electrons' heat and a film's interfaces are left out.", "known_error": "It usually reads low, and it failed its check on films. For about 55 bulk oxide glasses at room temperature, it gave a median 0.8 of the measured value, and 0.65 to 1.1 for eight in ten. About a quarter of those were measured as diffusivities, which we multiplied by our own heat capacities. For 19 oxide and nitride films the median was 0.8 too, but that range was 0.5 to 1.6, and it predicted the changes between one laboratory's films no better than assuming none. In–Zn and In–Ga–Zn oxides read 0.45 to 0.75, and no oxide of Hf or Zr could be checked. Other temperatures are nearly unchecked, and the cold values can be much lower still, as Si₃N₄'s was at 100 K.", "at_300_k_w_per_m_k": 0.596, "along_x_y_and_z_at_300_k_w_per_m_k": [0.609, 0.617, 0.563], "by_temperature_w_per_m_k": {"100 K": 0.325, "150 K": 0.426, "200 K": 0.501, "250 K": 0.556, "300 K": 0.596, "400 K": 0.649, "500 K": 0.68, "600 K": 0.699}}, "dielectric_response": {"method": "Perturbation theory in r²SCAN+rVV10 by our DFT code, on a shifted 2×2×2 mesh, with the ions' part from the harmonic modes at Γ. One soft mode can dominate that part in a cell.", "known_error": "These weren't themselves checked against measurements. In 356 oxide cells both constants were a median 2% above those of a method in VASP, whose static constant erred by about 25% against measured oxides. That one was 1.6 to 1.8 times too high for five of nine films with much La or Zr, and only 0.4 to 0.6 of the four highest measured constants, those of Nb₂O₅, SrTa₂O₆, LaLuO₃ and a bismuth borate.", "electronic_dielectric_constant": 4.09, "static_dielectric_constant": 18.8, "mean_born_charges_e": {"La": 4.45, "O": -2.4, "Ta": 5.68}}, "run_times": ["r²SCAN+rVV10 relaxation, perturbation theory with a field and Allen–Feldman sums in our DFT code (97 atoms): 592 s on 16 vCPUs (AMD EPYC)."]}